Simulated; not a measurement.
{"formula": "B2S2O9", "space_group": "C2", "property": "band gap under pressure", "method": {"name": "r²SCAN+rVV10, from cells of slightly less and more volume with the shape and atoms relaxed, at 0 K", "program": "dft", "known_error": "In our tests of r²SCAN on nine mostly stiff crystals without moments, the gap's dE/d ln V was on average 1.0 eV from the measured one and its dE/dP 7 meV per GPa, though a soft crystal's error per GPa can be many times that."}, "notes": ["Its molecules, chains or layers are only weakly bound to one another, so the modulus, and any slope per GPa, is rough.", "The remaining notes are on the crystal's structure and ground state.", "The gap in r²SCAN+rVV10 is typically 20 to 30% too narrow, by our tests."], "caution": "Some of these results are doubtful; see the notes after them.", "values": {"gap_slope_with_pressure_meV_per_GPa": 23.0, "gap_slope_with_log_volume_eV": -0.67, "least_direct_gap_slope_with_log_volume_eV": -2.23, "hydrostatic_bulk_modulus_GPa": 29.3}, "structure": {"cell": {"a": 7.769, "b": 4.151, "c": 8.459, "beta": 95.16}, "sites": [["B", "4c", 0.0019, 0, 0.8536], ["S", "4c", 0.1679, 0.4986, 0.7291], ["O", "2a", 0, 0.8552, 0], ["O", "4c", 0.0361, 0.7659, 0.7253], ["O", "4c", 0.1321, 0.2671, 0.8615], ["O", "4c", 0.166, 0.1614, 0.208], ["O", "4c", 0.1685, 0.3501, 0.5798]], "relaxed_in": "r²SCAN+rVV10", "starting_structure": "a calculated one from the Materials Project"}, "ground_state": {"method": "r²SCAN+rVV10", "program": "dft", "energy_above_hull_meV_per_atom": 0, "band_gap_eV": 7.7, "magnetic_order": "none"}, "notes_on_the_results": {"notes": ["With 2% less and more volume (steps of 0.02 in ln V), and the shape and atoms relaxed, the pressure changes by +0.67 and −0.50 GPa, which is a bulk modulus of 29.3 GPa. Each 1% of volume changes a by 0.04%, b by 0.18% and c by 0.75%, and the angles too.", "The r²SCAN+rVV10 gap changes by +14 meV when squeezed and by −13 meV when stretched, so dE/d ln V is −0.67 eV and dE/dP is 23.0 meV per GPa.", "The least direct gap changes by +46 meV when squeezed and by −44 meV when stretched, so its dE/d ln V is −2.23 eV and its dE/dP is 76.0 meV per GPa.", "A slope of under 1 eV in the volume is within the method's error, so even its sign is unsure."]}, "run_times": {"this_property": ["r²SCAN+rVV10 relaxation in a fixed cell, 9 runs (13 atoms, 300 k-points): from 11 s (1 step) to 1.8 min (8 steps) on 16 vCPUs, summing to 7.5 min.", "r²SCAN+rVV10 single point with band energies, 3 runs (13 atoms, 72 k-points, bands at 66 k-points): 6 to 11 s each on 16 vCPUs (AMD EPYC), summing to 27 s.", "Together these used 2.1 vCPU-hours."]}}